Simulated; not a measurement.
{"formula": "Sr8In2Sn", "space_group": "Immm", "property": "relaxed structure and formation energy", "method": {"name": "r²SCAN", "program": "dft", "known_error": "On alloys and other crystals with few anions or none in our tests, it missed measured formation enthalpies by 0.05 eV per atom and volumes by 1.5% on average. Its competing phases and elements may have used any of our builds. Put on one zero, their energies agreed within 0.13 meV per atom in nine of ten, but about one magnetic run in fifty ended in another state."}, "notes": ["A learned potential took the relaxation's first steps, and DFT finished it. No distortion of lower symmetry was looked for, except any that an order of spins or orbitals brings, so the crystal may be unstable against one.", "The values with spin–orbit coupling rest on a further run, with no atom moved and the spins started along c. All the others leave it out.", "The hull is built from a list of measured and predicted phases of these elements, in the same method. Most of those were relaxed by a learned potential and then loosely by DFT, which in a few left the potential's cell as it was.", "The states at the Fermi level are averaged over about 0.1 eV.", "A label such as Sr1 counts that element's sites, in the structure's order.", "The formation energy is relative to fcc Sr (ferromagnetic in r²SCAN, unlike the real metal; the moments lower that metal by about 8 meV per Sr atom), tetragonal In and grey Sn.", "r²SCAN puts grey tin, the reference for Sn, about 0.1 eV per atom too far below white tin, the metal (against the real difference in Mehl et al., arXiv:2010.07168). So a metal's formation energy can be about 0.1 eV too high for each Sn atom, as our fit to measured intermetallics also finds, with a wide scatter. That changes its energy above the hull only where elemental Sn is a competing phase."], "caution": "Some of these results are doubtful; see the notes after them.", "structure": {"cell": {"a": 5.651, "b": 9.043, "c": 16.97}, "sites": [["Sr", "4g", 0, 0.3068, 0], ["Sr", "4i", 0, 0, 0.149], ["Sr", "8l", 0, 0.2208, 0.3421], ["In", "4j", 0.5, 0, 0.3107], ["Sn", "2b", 0, 0.5, 0.5]], "relaxed_in": "r²SCAN", "before_relaxation": {"source": "a calculated one from the Alexandria database", "space_group": "Immm", "cell": {"a": 5.702, "b": 9.078, "c": 16.964}, "sites": [["Sr", "4g", 0, 0.3051, 0], ["Sr", "4i", 0, 0, 0.1483], ["Sr", "8l", 0, 0.2216, 0.3416], ["In", "4j", 0.5, 0, 0.3123], ["Sn", "2b", 0, 0.5, 0.5]]}}, "values": {"formation_energy_eV_per_atom": -0.357, "energy_above_hull_meV_per_atom": 98, "cohesive_energy_eV_per_atom": 2.4, "band_gap_eV": 0.0, "states_at_fermi_level_per_eV_per_atom": 0.36, "unenhanced_sommerfeld_coefficient_mJ_per_K2_per_mol_of_atoms": 0.84, "density_g_per_cm3": 4.02, "volume_Å3_per_atom": 39.42, "magnetic_order": "ferromagnetic", "kind_of_order_is_decided_in_this_method": false, "net_moment_μB_per_formula_unit": 1.43, "formation_energy_with_spin_orbit_eV_per_atom": -0.359, "band_gap_with_spin_orbit_eV": 0.0, "states_at_fermi_level_with_spin_orbit_per_eV_per_atom": 0.36, "dimensions_of_bonding": 3, "is_polar": false, "nearest_neighbours_Å": {"Sr–Sr": 3.49, "Sr–In": 3.5, "Sr–Sn": 3.68}, "neighbours": {"Sr1": "7 Sr (1 at 3.49, 2 at 3.75 and 4 at 3.90 Å), 2 In at 3.66 Å and 2 Sn at 3.96 Å", "Sr2": "8 Sr (2 at 3.75, 4 at 3.79 and 2 at 3.84 Å), 2 Sn at 3.79 Å and 2 In at 3.94 Å [cuboctahedron]", "Sr3": "3 In (2 at 3.50 and 1 at 3.62 Å), 1 Sn at 3.68 Å and 8 Sr at 3.79 to 4.25 Å", "In": "10 Sr at 3.50 to 3.94 Å", "Sn": "12 Sr (4 at 3.68, 4 at 3.79 and 4 at 3.96 Å) [cuboctahedron]"}, "lowest_mixture_of_other_formulas": [{"formula": "Sr28In11", "space_group": "Imm2", "share_of_atoms": 0.645, "formation_energy_eV_per_atom": -0.388, "structure_is_from": "the Materials Project"}, {"formula": "Sr2Sn", "space_group": "Pnma", "share_of_atoms": 0.273, "formation_energy_eV_per_atom": -0.753, "structure_is_from": "the Materials Project"}, {"formula": "Sr", "share_of_atoms": 0.083}], "energy_above_that_mixture_meV_per_atom": 98}, "notes_on_the_results": {"notes": ["A rougher run with slight opposed spins ended close enough in energy to parallel spins that those may not be the lowest, so the kind of order isn't decided.", "Another structure of this formula, one from Alexandria in space group C2/m, lies 70 meV per atom below the crystal. That structure has a formation energy of −0.427 eV per atom and 41.0 Å³ per atom, and is listed with 11 atoms in its primitive cell. On its own mesh of k-points, that structure's gap is zero in r²SCAN.", "DFT often gives a metal weak moments that the real one lacks, so this one's may not be real."]}, "run_times": {"relaxation_and_ground_state": ["The learned potential PET-MAD, first guess at the structure, which DFT may not use (11 atoms): 16 s on 4 vCPUs (AMD EPYC).", "r²SCAN single point, 5 runs (11 atoms): from 21 s (96 k-points, light settings) to 93 s (96 k-points, spin-polarised, light settings) on 4 vCPUs (Intel Xeon), summing to 4.0 min.", "r²SCAN single point, 4 runs (spin-polarised, light settings): from 33 s to 55 s (both of those: 22 atoms, 48 k-points) on 16 vCPUs (Intel Xeon), summing to 2.9 min.", "r²SCAN relaxation, 5 runs (11 atoms): from 11 s (192 k-points, 2 steps) to 54 s (243 k-points, spin-polarised, 2 steps) on 16 vCPUs (Intel Xeon), summing to 2.7 min.", "r²SCAN single point with band energies (11 atoms, 243 k-points, bands at 108 k-points, spin-polarised): 80 s on 16 vCPUs (Intel Xeon).", "r²SCAN single point with density of states (11 atoms, 48 k-points, 384-point k-mesh for the density of states, spin-polarised): 25 s on 16 vCPUs (Intel Xeon).", "r²SCAN+SOC single point with density of states (11 atoms, 48 k-points, 384-point k-mesh for the density of states): 3.7 min on 16 vCPUs (Intel Xeon).", "Together these used 3.2 vCPU-hours."]}}